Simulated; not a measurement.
{"formula": "MgAg9Zn2", "space_group": "P4/mmm", "property": "relaxed structure and formation energy", "method": {"name": "r²SCAN", "program": "dft", "known_error": "On alloys and other crystals with few anions or none in our tests, it missed measured formation enthalpies by 0.05 eV per atom and volumes by 1.5% on average. Its competing phases and elements may have used any of our builds. Put on one zero, their energies agreed within 0.13 meV per atom in nine of ten, but about one magnetic run in fifty ended in another state."}, "notes": ["A learned potential took the relaxation's first steps, and DFT finished it. No distortion of lower symmetry was looked for, except any that an order of spins or orbitals brings, so the crystal may be unstable against one.", "The hull is built from a list of measured and predicted phases of these elements, in the same method. Most of those were relaxed by a learned potential and then loosely by DFT, which in a few left the potential's cell as it was.", "In our tests the cohesive energies of 22 transition metals missed by 0.4 eV per atom on average, and a compound carries its elements' errors in proportion.", "The states at the Fermi level are averaged over about 0.1 eV.", "A label such as Ag1 counts that element's sites, in the structure's order.", "The formation energy is relative to hcp Mg, fcc Ag and hcp Zn.", "Our list of phases has no other structure of this formula, so none was compared."], "values": {"formation_energy_eV_per_atom": -0.05, "energy_above_hull_meV_per_atom": 12, "cohesive_energy_eV_per_atom": 2.59, "band_gap_eV": 0.0, "states_at_fermi_level_per_eV_per_atom": 0.28, "unenhanced_sommerfeld_coefficient_mJ_per_K2_per_mol_of_atoms": 0.66, "density_g_per_cm3": 9.26, "volume_Å3_per_atom": 16.82, "magnetic_order": "none", "dimensions_of_bonding": 3, "is_polar": false, "nearest_neighbours_Å": {"Ag–Ag": 2.85, "Ag–Zn": 2.85, "Mg–Ag": 2.88}, "neighbours": {"Mg": "12 Ag (4 at 2.88 and 8 at 2.92 Å) [cuboctahedron]", "Ag1": "4 Mg at 2.88 Å and 8 Ag at 2.92 Å [cuboctahedron]", "Ag2": "8 Ag (4 at 2.85 and 4 at 2.88 Å) and 4 Zn at 2.85 Å [cuboctahedron]", "Ag3": "8 Ag (4 at 2.85 and 4 at 2.86 Å) and 4 Zn at 2.88 Å [cuboctahedron]", "Ag4": "2 Zn at 2.85 Å, 8 Ag (2 at 2.86, 4 at 2.88 and 2 at 2.92 Å) and 2 Mg at 2.92 Å [cuboctahedron]", "Zn": "12 Ag (8 at 2.85 and 4 at 2.88 Å) [cuboctahedron]"}, "shortest_distances_of_other_pairs_Å": {"Zn–Zn": 4.0}, "lowest_mixture_of_other_formulas": [{"formula": "Ag2Zn", "space_group": "P-62m", "share_of_atoms": 0.5, "formation_energy_eV_per_atom": -0.038, "structure_is_from": "Alexandria"}, {"formula": "Mg3Ag13", "space_group": "P4mm", "share_of_atoms": 0.444, "formation_energy_eV_per_atom": -0.098, "structure_is_by_analogy": true}, {"formula": "Ag", "share_of_atoms": 0.056}], "energy_above_that_mixture_meV_per_atom": 12}, "structure": {"cell": {"a": 4.071, "c": 12.177}, "sites": [["Mg", "1a", 0, 0, 0], ["Ag", "1c", 0.5, 0.5, 0], ["Ag", "2e", 0, 0.5, 0.5], ["Ag", "2h", 0.5, 0.5, 0.3363], ["Ag", "4i", 0, 0.5, 0.1717], ["Zn", "2g", 0, 0, 0.3359]], "relaxed_in": "r²SCAN", "before_relaxation": {"source": "a calculated one from the Alexandria database", "space_group": "P4/mmm", "cell": {"a": 4.206, "c": 11.788}, "sites": [["Mg", "1a", 0, 0, 0], ["Ag", "1c", 0.5, 0.5, 0], ["Ag", "2e", 0, 0.5, 0.5], ["Ag", "2h", 0.5, 0.5, 0.3363], ["Ag", "4i", 0, 0.5, 0.1718], ["Zn", "2g", 0, 0, 0.3362]]}}, "notes_on_the_results": {"notes": ["The relaxed crystal is itself among the listed phases, one from Alexandria.", "No lower state came from starting with parallel spins."]}, "run_times": {"relaxation_and_ground_state": ["The learned potential PET-MAD, first guess at the structure, which DFT may not use (12 atoms): 16 s on 4 vCPUs (AMD EPYC).", "r²SCAN single point, 5 runs (12 atoms): from 6 s (144 k-points, light settings) to 32 s (432 k-points) on 4 vCPUs, summing to 99 s.", "r²SCAN relaxation (12 atoms, 243 k-points, 5 steps): 8 s on 16 vCPUs (AMD EPYC).", "r²SCAN single point with band energies (12 atoms, 256 k-points, bands at 130 k-points): 12 s on 16 vCPUs (AMD EPYC).", "Together these used 13 vCPU-minutes."]}}